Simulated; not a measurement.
{"formula": "Rb3OsCl8", "space_group": "P6_3mc", "property": "orbital make-up of the electronic states", "method": {"name": "r²SCAN+rVV10, with Löwdin's projections of the states", "program": "our DFT code", "known_error": "In our tests on 61 crystals, our DFT code and VASP agreed within 0.05 eV on a centre and 1 point on a share nine times in ten, but another choice of orbitals often changes a share by 10 to 60% of itself, and typically moves a centre by 0.1 eV, or by 0.3 for an early metal's d and 0.7 for a metal's p."}, "notes": ["Our DFT code projects the states on free atoms' orbitals, made orthogonal by Löwdin's method, and our own script averages over energy, so counts and shares are approximate.", "A shell's centre is the mean energy of the middle 80% of its filled states, over all its element's atoms, and its marks are the means around their 10% and 90% points. Its count includes its share of the bonds, so a formally empty shell has one too.", "Energies are from the valence-band top, and states are counted down to −12 eV, or −17 for Rb 4p and Cl 3p. A shell may have gaps between its marks, so its centre is a mean and needn't be a level. Weight in a distant band can pull a mark far out, and the centre too.", "The shares of the highest filled and the lowest empty state are means over any states that are degenerate with them. Those within 0.3 eV can differ, since a flatter band nearby can outweigh that state.", "The rest of the states lies in shells that aren't named, such as most elements' outer s, or in no orbital, as between the atoms. Most metals' empty p shells aren't projected on, so their neighbours' counts and shares take in part of that weight.", "These states are calculated without spin–orbit coupling, which would split Os 5d and Rb 4p, and could mix or swap the make-up of the band edges.", "The remaining notes are on the crystal's structure and ground state.", "The ground state's two gaps alone don't show whether spin–orbit coupling has inverted the bands.", "Without a U, the gap in r²SCAN+rVV10 of a compound with moments on an open d shell can be several times too narrow.", "With spin–orbit coupling a gap in r²SCAN+rVV10 is usually too narrow, unless the bands are inverted, so it needn't be nearer the real one than the gap without.", "The magnetic orders were compared without spin–orbit coupling, which is strong on Os, and can change which is lowest.", "r²SCAN+rVV10 can choose the wrong magnetic order, or give one to a crystal that really has none."], "caution": "The crystal's structure or ground state is in some doubt; see the notes after the results.", "values": {"filled_shells": {"Rb 4p": {"electrons_per_atom": 6.0, "centre_eV": -9.28, "lower_mark_eV": -9.4, "upper_mark_eV": -9.1}, "Os 5d": {"electrons_per_atom": 5.8, "centre_eV": -4.31, "lower_mark_eV": -5.7, "upper_mark_eV": -1.0}, "Cl 3p": {"electrons_per_atom": 5.5, "centre_eV": -2.34, "lower_mark_eV": -5.0, "upper_mark_eV": -0.7}}, "shares_within_0.3_eV_of_the_valence_band_top_percent": {"Cl 3p": 92, "Os 5d": 6, "the rest": 1}, "shares_within_0.3_eV_of_the_conduction_band_bottom_percent": {"Os 5d": 61, "Cl 3p": 36, "the rest": 3}, "shares_of_the_highest_filled_state_percent": {"Cl 3p": 98, "Os 5d": 1, "the rest": 1}, "shares_of_the_lowest_empty_state_percent": {"Os 5d": 64, "Cl 3p": 31, "the rest": 5}, "other_spins_edge_below_the_valence_band_top_eV": 0.16, "other_spins_edge_above_the_conduction_band_bottom_eV": 2.25, "top_and_bottom_have_opposite_spins": false}, "structure": {"cell": {"a": 9.559, "c": 8.709}, "sites": [["Rb", "6c", 0.1525, 0.8475, 0], ["Os", "2b", "1/3", "2/3", 0.4524], ["Cl", "2a", 0, 0, 0.2537], ["Cl", "2b", "1/3", "2/3", 0.9466], ["Cl", "6c", 0.219, 0.781, 0.6067], ["Cl", "6c", 0.4478, 0.5522, 0.3022]], "relaxed_in": "r²SCAN+rVV10", "starting_structure": "a calculated one from the Alexandria database"}, "ground_state": {"method": "r²SCAN+rVV10", "program": "our DFT code", "energy_above_hull_meV_per_atom": 41, "magnetic_order": "ferromagnetic", "kind_of_order_is_decided_in_this_method": false}, "notes_on_the_results": {"notes": ["The highest energy at which Rb 4p holds most of the states is −8.99 eV, and the next band begins 3.00 eV above that.", "The remaining notes are on the crystal's structure and ground state.", "The magnetic order is undecided, since the lowest states are too close to rank with confidence.", "The gap depends on the order: in r²SCAN+rVV10 and on the same k-points, another state, with opposed spins and no net moment, has a gap that is 0.05 eV wider."]}, "run_times": {"this_property": ["Our DFT code, r²SCAN+rVV10 single point with density of states (24 atoms, 4×4×4 k-mesh, 7×7×7 k-mesh for the density of states, spin-polarised): 2.8 min on 16 vCPUs (Intel Xeon)."]}}